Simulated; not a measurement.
{"formula": "CuAg8", "space_group": "P-31m", "property": "relaxed structure and formation energy", "method": {"name": "r²SCAN", "program": "dft", "known_error": "On alloys and other crystals with few anions or none in our tests, it missed measured formation enthalpies by 0.05 eV per atom and volumes by 1.5% on average. Its competing phases and elements may have used any of our builds. Put on one zero, their energies agreed within 0.13 meV per atom in nine of ten, but about one magnetic run in fifty ended in another state."}, "notes": ["A learned potential took the relaxation's first steps, and DFT finished it. No distortion of lower symmetry was looked for, except any that an order of spins or orbitals brings, so the crystal may be unstable against one.", "The hull is built from a list of measured and predicted phases of these elements, in the same method. Most of those were relaxed by a learned potential and then loosely by DFT, which in a few left the potential's cell as it was.", "In our tests the cohesive energies of 22 transition metals missed by 0.4 eV per atom on average, and a compound carries its elements' errors in proportion.", "The states at the Fermi level are averaged over about 0.1 eV.", "A label such as Ag1 counts that element's sites, in the structure's order.", "The formation energy is relative to fcc Cu and fcc Ag."], "values": {"formation_energy_eV_per_atom": 0.046, "energy_above_hull_meV_per_atom": 46, "cohesive_energy_eV_per_atom": 2.94, "band_gap_eV": 0.0, "states_at_fermi_level_per_eV_per_atom": 0.26, "unenhanced_sommerfeld_coefficient_mJ_per_K2_per_mol_of_atoms": 0.6, "density_g_per_cm3": 10.25, "volume_Å3_per_atom": 16.68, "magnetic_order": "none", "dimensions_of_bonding": 3, "is_polar": false, "nearest_neighbours_Å": {"Ag–Ag": 2.83, "Cu–Ag": 2.83}, "neighbours": {"Cu": "12 Ag (6 at 2.83 and 6 at 2.87 Å) [cuboctahedron]", "Ag1": "9 Ag (6 at 2.85 and 3 at 2.87 Å) and 3 Cu at 2.87 Å [cuboctahedron]", "Ag2": "1 Cu at 2.83 Å and 11 Ag at 2.83 to 2.94 Å [cuboctahedron]"}, "lowest_mixture_of_other_formulas": [{"formula": "Ag", "share_of_atoms": 0.889}, {"formula": "Cu", "share_of_atoms": 0.111}], "energy_above_that_mixture_meV_per_atom": 46}, "structure": {"cell": {"a": 4.971, "c": 7.016}, "sites": [["Cu", "1a", 0, 0, 0], ["Ag", "2c", "1/3", "2/3", 0], ["Ag", "6k", 0.329, 0, 0.3292]], "relaxed_in": "r²SCAN", "before_relaxation": {"source": "a calculated one from the Open Quantum Materials Database", "space_group": "P-31m", "cell": {"a": 5.033, "c": 7.121}, "sites": [["Cu", "1a", 0, 0, 0], ["Ag", "2c", "1/3", "2/3", 0], ["Ag", "6k", 0.3292, 0, 0.3293]]}}, "notes_on_the_results": {"notes": ["Another structure of this formula, one from OQMD in space group I4/mmm, lies 15 meV per atom below the crystal. That structure has a formation energy of 0.031 eV per atom and 16.6 Å³ per atom, and is listed with 9 atoms in its primitive cell. On its own mesh of k-points, that structure's gap is zero in r²SCAN.", "No lower state came from starting with parallel spins."]}, "run_times": {"relaxation_and_ground_state": ["The learned potential PET-MAD, first guess at the structure, which DFT may not use (9 atoms): 10 s on 4 vCPUs (AMD EPYC).", "r²SCAN single point, 5 runs (9 atoms): from 11 s (245 k-points, light settings) to 25 s (700 k-points) on 4 vCPUs (Intel Xeon), summing to 80 s.", "r²SCAN relaxation, 2 runs (9 atoms): 13 s (294 k-points, 6 steps) and 17 s (700 k-points, 4 steps) on 16 vCPUs (Intel Xeon).", "r²SCAN single point with band energies (9 atoms, 384 k-points, bands at 196 k-points): 12 s on 16 vCPUs (Intel Xeon).", "Together these used 17 vCPU-minutes."]}}